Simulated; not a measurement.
{"formula": "Sr5Pd3", "space_group": "I4/mcm", "property": "Bader charges", "method": {"name": "r²SCAN, with Bader's analysis of an all-electron density by linearised augmented plane waves (LAPW), on the structure that was relaxed by PAW", "program": "The DFT code, after a first analysis in the DFT code", "known_error": "LAPW is used since a first analysis by PAW showed a very flat density between the atoms. There a small change of the density can create, remove or multiply the electrons outside the atoms, and the DFT code warns that even a small error or strain can change an atom's charge by over 1 e. We give no figure for LAPW's own error, and these values are for one functional, one volume and one k-mesh, and for its default basis. A larger basis can still change or remove a faint maximum."}, "notes": ["Sites are numbered by element in the order of the structure's list, and are given only where an element's atoms differ by 0.05 e or more.", "A Bader charge is not an oxidation state: in a salt it's usually smaller, and in an alloy it also counts how the atoms share the space.", "Our own script averages the atoms' charges, and gives any maximum of the density on a bond between two like atoms of a non-metal or metalloid to those atoms.", "Electrons between the atoms, as in an electride, count as an atom's unless the density has a maximum there."], "values": {"mean_charges_e": {"Sr": 1.16, "Pd": -1.91}, "charges_of_unlike_sites_e": {"Pd1": -2.25, "Pd2": -1.74}, "mean_basin_volumes_Å3": {"Sr": 24.1, "Pd": 42.8}, "electrons_outside_the_atoms_per_formula_unit": 0.06}, "structure": {"cell": {"a": 8.106, "c": 15.245}, "sites": [["Sr", "4c", 0, 0, 0], ["Sr", "16l", 0.1723, 0.6723, 0.1412], ["Pd", "4a", 0, 0, 0.25], ["Pd", "8h", 0.3798, 0.8798, 0]], "relaxed_in": "r²SCAN", "starting_structure": "a calculated one from the Alexandria database"}, "ground_state": {"method": "r²SCAN", "program": "dft", "energy_above_hull_meV_per_atom": 24, "magnetic_order": "none"}, "notes_on_the_results": {"notes": ["The density has maxima away from the nuclei, whose 0.06 electrons per formula unit belong to no atom.", "Those maxima are faint: on the way to a nearby nucleus the density falls by at most 0.44%. The charges of a formula unit's atoms add up to the electrons outside the atoms, and so depend on them too.", "No other run in this record confirms LAPW's figures.", "The remaining notes are on the crystal's structure and ground state.", "The crystal's relaxation began in space group P4/ncc with 32 atoms in the primitive cell, and ended within 0.03 Å of the higher symmetry of space group I4/mcm."]}, "run_times": {"this_property": ["r²SCAN single point with Bader charges (16 atoms, 200 k-points): 18 s on 16 vCPUs (Intel Xeon).", "r²SCAN all-electron LAPW single point with Bader charges (16 atoms, 200 k-points): 20 min on 4 vCPUs (Intel Xeon).", "Together these used 86 vCPU-minutes."]}}